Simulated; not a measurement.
{"step": "SiBr2Cl* → SiBr2* + Cl*", "face": "Mo₅Si₃(110)", "about": "Part of a network of reactions for the thermal atomic layer deposition of Mo5Si3 on itself. The slab was cut from the crystal at rev-vdW-DF2's lattice (a = 9.661, c = 4.905 Å), and is 6.8 Å thick, with its lowest 39% of atoms held and Si outermost. In rev-vdW-DF2 it had the lowest surface energy of 18 endings of 3 low-index faces that aren't polar, each in its smallest cell, at chemical potentials midway between those of the film's equilibria with its two neighbouring solids. In rev-vdW-DF2's tests of this slab with Cl, CO and an adatom, a finer k-mesh than the energies' moved an energy of adsorption by up to 0.01 eV (0.7%), a wider cell (where the site was the same) by 0.010 eV (0.5%), and more held layers by 0.11 eV (5.8%), where the percentages are of those energies' mean size.", "method": "Plane-wave PAW DFT in our DFT code. rev-vdW-DF2 made the structures and vibrations, from starts that learned potentials proposed, and r²SCAN+rVV10, optB88-vdW and RPBE are single points on those structures. optB88-vdW is close kin to rev-vdW-DF2, so their agreement shows little, and RPBE has no dispersion, so it binds large fragments too weakly. A star marks what is adsorbed. Each fragment is alone in its cell on a clean face, where a film that grows is crowded and rough. Energies are electronic, with no zero-point energy unless they say so. The slab is Mo30Si24, with its lowest 21 atoms held, in a cell of 1.01 nm² by 22.5 Å, with a dipole correction. Its k-mesh is 2×2 shifted for structures and 3×3 for energies, which are extrapolated from a Gaussian smearing of 0.2 eV. Each energy had a search for lower electronic states. rev-vdW-DF2's also tested for a magnet, and the other methods have spin only where it found one. Wavenumbers are with the slab held still, so by the reduced mass the stretch of a bond to one of its atoms is too low, by up to about half where that atom is much the lighter. Reactants and products are each at their lowest found, and apart, from runs that aren't among those timed here. Atoms count as bonded within 1.22 times the sum of their covalent radii plus 0.1 Å, and hollows of different stacking aren't told apart.", "search": "The learned potential PET-MAD began 18 scans and 40 guesses with the bonds half made, and refined the lowest, which it also tried at 24 other places. Another learned potential climbed from 32 copies of the lowest tops. DFT tried 3 of the lowest paths, and a lower one may exist. Moves between sites and conformers are taken to be faster than the step. One calculator jumped between all these structures, which is the likely cause of any warning on its trajectory's energy.", "known_errors": ["Against 15 barriers of small molecules on Ru, Rh, Ir and NiAl, derived from measurements (three are those of functionals that match molecular beams, one of them RPBE), the mean absolute error was 0.41 eV (46% of the mean size) in rev-vdW-DF2, 0.50 (55%) in r²SCAN+rVV10, 0.35 (39%) in optB88-vdW and 0.16 (18%) in RPBE. On average rev-vdW-DF2 put the 7 from the gas 0.56 eV (77%) too low, the 5 splittings on the surface 0.29 eV (31%) too low and the 3 recombinations 0.28 eV (22%) too high. In rev-vdW-DF2, 29 differences between them of over 0.2 eV (0.87 on average) were 58% off, and 86% had the right sign. So rev-vdW-DF2 missed our pass mark (0.2 eV and 25%, with differences under 50% off and 85% right in sign). RPBE met it. Trends between faces are barely tested. No measured case had a halogen, a precursor or a large ligand, or was on Mo or a silicide.", "A random 162 steps were searched again on PET-MAD alone, about three times as hard and from another seed. In rev-vdW-DF2 its top was over 0.1 eV lower (about 14% of a typical barrier) in 24, and that much higher in 11. Only 10 of the lower ones were converged saddles that lead to the products, and those were at most 0.5 eV lower.", "As a test of the program alone, VASP made r²SCAN+rVV10 single points on the same structures for 1099 steps of smaller fragments without spin. Its barriers differed from our DFT code's by a mean 0.004 eV (0.6% of their mean size), and by at most 0.03."], "outcome": "The top is a saddle that was converged on DFT's forces, with a negative curvature along its mode. DFT relaxations from its two sides gave the structures before and after it. Those could stop at 0.05 eV/Å, so either may be a shelf and no true minimum.", "top_above_the_reactants_eV": {"rev-vdW-DF2": 0.2, "r²SCAN+rVV10": 0.41, "optB88-vdW": 0.25, "RPBE": 0.59, "range": "0.39 eV, 108% of their mean size (0.21 eV without RPBE)"}, "reaction_energy_eV": {"rev-vdW-DF2": -0.87, "r²SCAN+rVV10": -0.92, "optB88-vdW": -0.88, "RPBE": -0.84, "range": "0.08 eV, 9% of their mean size (0.05 eV without RPBE)", "signs": "agree"}, "rates": {"about": "By transition-state theory, at kT/h over the highest in free energy of the top and the two sides, with no tunnelling, diffusion or count of equivalent paths. Where two fragments meet, a constant is per site, and is to be multiplied by both coverages. The adsorbate's atoms vibrate harmonically on a rigid slab, with imaginary modes and those under 50 cm⁻¹ raised to that, which understates the entropy of what is loosely bound.", "°C": [200, 300, 400], "forward": {"rev-vdW-DF2_zero_point_change_to_the_top_eV": -0.03, "rev-vdW-DF2_prefactor_over_the_top_at_300_°C_per_s": "3.0e+12", "log10_rate_constant_per_s": {"rev-vdW-DF2": [10.6, 10.9, 11.2], "r²SCAN+rVV10": [8.3, 9.1, 9.6], "optB88-vdW": [10.1, 10.6, 10.9], "RPBE": [6.5, 7.6, 8.3], "range": [4.1, 3.3, 2.9], "range_without_RPBE": [2.3, 1.8, 1.6]}}, "backward": {"rev-vdW-DF2_zero_point_change_to_the_top_eV": -0.02, "rev-vdW-DF2_prefactor_over_the_top_at_300_°C_per_s": "2.6e+12", "log10_rate_constant_per_s": {"rev-vdW-DF2": [1.2, 3.2, 4.6], "r²SCAN+rVV10": [-1.6, 0.9, 2.6], "optB88-vdW": [0.6, 2.7, 4.2], "RPBE": [-2.6, 0.0, 1.9], "range": [3.8, 3.2, 2.7], "range_without_RPBE": [2.8, 2.3, 2.0]}}}, "in_rev-vdW-DF2": {"apart": {"SiBr2Cl*": "Cl to 1 Mo; Si to 1 Mo", "SiBr2*": "Si to 2 Mo", "Cl*": "Cl to 2 Mo"}, "along_the_path": {"before": {"eV_against_the_top_on_the_structures_mesh": -0.12, "parting_Cl1–Si2_Å": 2.57, "bonded": "Cl to 2 Mo; Si to 1 Si; Br to 2 Mo"}, "top": {"eV_against_the_top_on_the_structures_mesh": 0.0, "parting_Cl1–Si2_Å": 3.07, "bonded": "Cl to 2 Mo; Si to 1 Si; Br to 2 Mo"}, "after": {"eV_against_the_top_on_the_structures_mesh": -0.74, "parting_Cl1–Si2_Å": 3.35, "bonded": "Cl to 2 Mo; Si to 3 Mo and 3 Si; Br to 2 Mo"}}, "at_the_top": {"bonds_to_the_slab_Å": {"Cl1–Mo(s)": [2.47, 2.49], "Si2–Si(s)": [2.45], "Br4–Mo(s)": [2.64, 2.66]}, "own_bonds_Å": {"Si2–Br3": 2.36, "Si2–Br4": 2.86}, "bader_charge_e": -0.89, "bader_charges_e": {"Cl1": -0.55, "Si2": 0.68, "Br3": -0.58, "Br4": -0.44}, "work_function_eV": {"clean": 4.92, "with_it": 5.14}, "d_band_centre_of_the_bonded_atoms_when_clean_eV": -0.32, "largest_move_of_a_slab_atom_Å": 0.2, "wavenumbers_cm-1": "50i 33 47 82 96 111 125 164 179 245 264 276", "structure_Å": "Cl1 0.00 0.00 1.13; Si2 2.72 -1.40 1.38; Br3 1.30 -2.61 2.82; Br4 4.19 -3.86 1.33; Mo(s) 1.19 0.72 -0.92; Mo(s) -0.66 -1.25 -0.93; Si(s) 2.09 -1.95 -0.92; Mo(s) 4.83 -2.66 -0.93; Mo(s) 2.99 -4.64 -0.92"}}, "notes": ["Past the top further bonds part, to give SiBr* + Br* + Cl*, so the path doesn't end at the equation's products, and any backward rate follows only from detailed balance."], "run_times": ["a search for a fragment's poses with the learned potential PET-MAD (58 atoms): 263 s on 16 vCPUs (AMD EPYC).", "a search for a step's saddles with the learned potential PET-MAD (58 atoms): 373 s on 16 vCPUs (AMD EPYC).", "rev-vdW-DF2 search for a saddle and its ends in our DFT code, with the learned potential PET-MAD choosing the steps, 2 runs (58 atoms): 278 to 818 s each on 16 vCPUs (AMD EPYC, Intel Xeon).", "rev-vdW-DF2 relaxation of a slab in our DFT code (54 atoms): 20 s on 16 vCPUs (AMD EPYC).", "rev-vdW-DF2 single point on a slab in our DFT code, with a search for lower electronic states, 3 runs (54 to 58 atoms): 14 to 405 s each on 16 vCPUs (AMD EPYC, Intel Xeon).", "r²SCAN+rVV10 single point on a slab in our DFT code, with a search for lower electronic states, 2 runs (54 to 58 atoms): 105 to 107 s each on 16 vCPUs (Intel Xeon).", "optB88-vdW single point on a slab in our DFT code, with a search for lower electronic states, 2 runs (54 to 58 atoms): 19 to 58 s each on 16 vCPUs (AMD EPYC, Intel Xeon).", "RPBE single point on a slab in our DFT code, with a search for lower electronic states, 2 runs (54 to 58 atoms): 16 to 27 s each on 16 vCPUs (AMD EPYC).", "searches for saddles and their ends with a learned potential, and not DFT (58 atoms): 5 s on one shared H100.", "rev-vdW-DF2 force constants of an adsorbate by finite differences in our DFT code (58 atoms): 371 s on 16 vCPUs (AMD EPYC)."]}